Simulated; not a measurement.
{"formula": "Tl2CN2", "space_group": "P-1", "property": "phonon spectrum", "method": {"name": "harmonic phonons by finite displacements in r²SCAN+rVV10", "program": "The DFT code for the forces and phonopy 4.13 for the interpolation, with our own scripts for the force constants and sums", "known_error": "In our tests of r²SCAN on insulators without moments, the highest optical frequency at Γ, without any longitudinal shift, was typically 1.3% from the measured one (91 crystals) and the entropy at 298 K 1.2% (62), with nine in ten within about 6 and 4%, but one soft polar mode was 30% too low."}, "notes": ["The force constants are from frozen waves at 8 distinct wavevectors, on a superlattice that is at least 10 Å across. One further wave was calculated apart, and the interpolation doesn't use it.", "The LO–TO splitting is from Born charges and ε∞ found by perturbation theory with r²SCAN.", "The optical frequencies at Γ are without the shift of the longitudinal modes.", "The sums over the modes are given whether or not the crystal survives to each temperature, and leave out anharmonicity and thermal expansion.", "An instability between the calculated wavevectors could be missed, as could a weak one to a uniform strain.", "The Debye temperature is that of a Debye spectrum with the same mean frequency, and can lie far from the usual one, which rests on the sound waves.", "Wavevectors q are in the reciprocal axes of the conventional cell.", "The vibrations are calculated without spin–orbit coupling, which can shift them with such heavy atoms.", "The remaining notes are on the crystal's structure and ground state.", "The gap in r²SCAN+rVV10 is typically 20 to 30% too narrow, by our tests."], "caution": "Some of these results are doubtful; see the notes after them.", "structure": {"cell": {"a": 5.347, "b": 6.521, "c": 9.578, "alpha": 98.48, "beta": 98.69, "gamma": 113.68}, "sites": [["Tl", "2i", 0.0819, 0.9394, 0.3201], ["Tl", "2i", 0.3179, 0.6794, 0.9528], ["Tl", "2i", 0.3837, 0.5676, 0.3148], ["C", "1a", 0, 0, 0], ["C", "2i", 0.2683, 0.7361, 0.6399], ["N", "2i", 0.0992, 0.761, 0.7062], ["N", "2i", 0.2156, 0.0085, 0.0734], ["N", "2i", 0.448, 0.7116, 0.5815]], "relaxed_in": "r²SCAN+rVV10", "starting_structure": "a calculated one from the Materials Project"}, "values": {"has_imaginary_modes": false, "highest_frequency_cm-1": 2054, "optical_frequencies_at_gamma_cm-1": [16, 24, 34, 39, 46, 46, 49, 57, 61, 65, 66, 66, 81, 90, 97, 138, 152, 154, 166, 166, 175, 183, 185, 191, 211, 224, 232, 233, 265, 278, 636, 637, 640, 641, 644, 656, 1269, 1284, 1286, 1936, 1944, 1950], "highest_longitudinal_frequency_at_gamma_cm-1": 2054, "frequencies_at_zone_boundary_cm-1": {"q = (0, 0, 1/2)": [13, 14, 20, 23, 26, 37, 42, 45, 47, 49, 50, 57, 65, 66, 68, 79, 93, 93, 152, 153, 159, 161, 174, 179, 183, 190, 201, 210, 229, 237, 246, 254, 290, 636, 637, 641, 642, 644, 656, 1269, 1284, 1286, 1941, 1959, 1973], "q = (0, 1/2, 0)": [20, 23, 31, 35, 40, 40, 41, 44, 44, 52, 53, 54, 60, 61, 65, 77, 87, 94, 141, 157, 157, 170, 180, 184, 189, 191, 200, 203, 209, 227, 261, 265, 281, 637, 638, 641, 641, 644, 656, 1269, 1284, 1285, 1940, 1958, 1963], "q = (0, 1/2, 1/2)": [25, 29, 35, 38, 39, 39, 40, 42, 44, 47, 52, 57, 60, 61, 67, 80, 83, 94, 142, 152, 158, 173, 176, 189, 192, 194, 194, 211, 212, 223, 244, 253, 290, 637, 637, 640, 641, 644, 656, 1269, 1284, 1286, 1948, 1962, 1972], "q = (1/2, 0, 0)": [26, 29, 31, 33, 37, 38, 40, 44, 46, 49, 55, 62, 66, 67, 75, 76, 82, 83, 141, 144, 153, 166, 170, 173, 197, 205, 212, 221, 227, 244, 252, 264, 277, 637, 638, 641, 641, 643, 655, 1269, 1283, 1284, 1971, 1974, 2005], "q = (1/2, 1/2, 0)": [27, 30, 31, 35, 36, 37, 43, 45, 46, 53, 53, 58, 64, 68, 73, 77, 82, 85, 137, 153, 161, 166, 169, 178, 198, 201, 204, 229, 231, 240, 253, 254, 268, 637, 638, 641, 641, 642, 655, 1269, 1283, 1284, 1972, 1984, 2006], "q = (1/2, 0, 1/2)": [28, 30, 31, 37, 37, 38, 40, 46, 49, 50, 52, 59, 67, 73, 74, 76, 77, 81, 142, 150, 155, 167, 176, 177, 204, 205, 217, 217, 227, 232, 248, 258, 270, 637, 638, 641, 641, 643, 655, 1269, 1283, 1284, 1970, 1978, 2017], "q = (1/2, 1/2, 1/2)": [29, 32, 33, 36, 41, 42, 42, 44, 45, 47, 52, 58, 68, 70, 71, 76, 80, 82, 145, 153, 162, 173, 174, 176, 192, 200, 219, 221, 222, 231, 248, 253, 267, 637, 638, 641, 641, 643, 655, 1269, 1283, 1284, 1972, 1988, 2017]}, "dispersion_cm-1": {"(ζ, 0, 0)": {"ζ = 0": [0, 0, 0, 16, 24, 34, 40, 46, 46, 49, 57, 61, 65, 66, 67, 81, 90, 97, 140, 152, 166, 166, 173, 175, 183, 191, 211, 224, 231, 232, 236, 265, 284, 636, 637, 640, 641, 644, 656, 1269, 1284, 1286, 1943, 1944, 2029], "ζ = 1/4*": [12, 17, 18, 26, 37, 39, 40, 45, 49, 52, 54, 57, 60, 68, 71, 77, 84, 90, 137, 143, 164, 170, 170, 179, 190, 195, 214, 218, 234, 239, 248, 265, 274, 636, 637, 641, 641, 644, 655, 1270, 1283, 1286, 1950, 1967, 2018], "ζ = 1/2": [26, 29, 31, 33, 37, 38, 40, 44, 46, 49, 55, 62, 66, 67, 75, 76, 82, 83, 141, 144, 153, 166, 170, 173, 197, 205, 212, 221, 227, 244, 252, 264, 277, 637, 638, 641, 641, 643, 655, 1269, 1283, 1284, 1971, 1974, 2005]}, "(0, ζ, 0)": {"ζ = 0": [0, 0, 0, 16, 24, 34, 39, 46, 46, 49, 57, 61, 65, 66, 67, 81, 90, 97, 149, 152, 156, 166, 168, 175, 183, 188, 211, 224, 229, 232, 265, 266, 286, 637, 637, 641, 641, 644, 656, 1269, 1284, 1286, 1936, 1944, 1950], "ζ = 1/4*": [6, 14, 22, 25, 32, 39, 41, 41, 48, 52, 53, 60, 61, 63, 65, 80, 87, 96, 137, 153, 154, 172, 176, 181, 193, 199, 203, 210, 215, 227, 257, 270, 285, 637, 637, 641, 641, 644, 656, 1269, 1284, 1286, 1938, 1950, 1957], "ζ = 1/2": [20, 23, 31, 35, 40, 40, 41, 44, 44, 52, 53, 54, 60, 61, 65, 77, 87, 94, 141, 157, 157, 170, 180, 184, 189, 191, 200, 203, 209, 227, 261, 265, 281, 637, 638, 641, 641, 644, 656, 1269, 1284, 1285, 1940, 1958, 1963]}, "(0, 0, ζ)": {"ζ = 0": [0, 0, 0, 16, 24, 34, 40, 46, 46, 49, 57, 61, 65, 66, 67, 81, 90, 97, 152, 152, 154, 166, 173, 175, 183, 191, 211, 216, 224, 232, 241, 265, 292, 636, 637, 640, 642, 644, 656, 1269, 1284, 1286, 1938, 1944, 1983], "ζ = 1/4*": [7, 11, 15, 21, 27, 31, 42, 45, 47, 48, 57, 58, 65, 66, 67, 80, 91, 96, 152, 153, 156, 163, 175, 177, 181, 191, 206, 213, 228, 234, 242, 261, 291, 636, 637, 641, 642, 644, 656, 1269, 1284, 1286, 1940, 1950, 1979], "ζ = 1/2": [13, 14, 20, 23, 26, 37, 42, 45, 47, 49, 50, 57, 65, 66, 68, 79, 93, 93, 152, 153, 159, 161, 174, 179, 183, 190, 201, 210, 229, 237, 246, 254, 290, 636, 637, 641, 642, 644, 656, 1269, 1284, 1286, 1941, 1959, 1973]}}, "density_of_states": {"bin_width_cm-1": 200, "percent_of_modes": [57, 16, 0, 13, 0, 0, 7, 0, 0, 5, 1]}, "mean_frequency_cm-1": 390, "mean_frequency_by_element_cm-1": {"Tl": 57, "C": 819, "N": 510}, "debye_temperature_of_the_mean_frequency_K": 749, "widest_gap_cm-1": 648, "branch_groups": [{"branches": 18, "range_cm-1": [0, 97], "kinetic_energy_percent": {"Tl": 96}}, {"branches": 15, "range_cm-1": [132, 296], "kinetic_energy_percent": {"N": 78, "C": 17}}, {"branches": 5, "range_cm-1": [636, 645], "kinetic_energy_percent": {"C": 68, "N": 32}}, {"branches": 1, "range_cm-1": [655, 656], "kinetic_energy_percent": {"C": 69, "N": 31}}, {"branches": 1, "range_cm-1": [1268, 1271], "kinetic_energy_percent": {"N": 100}}, {"branches": 2, "range_cm-1": [1281, 1288], "kinetic_energy_percent": {"N": 100}}, {"branches": 3, "range_cm-1": [1936, 2054], "kinetic_energy_percent": {"C": 72, "N": 28}}], "zero_point_energy_meV_per_atom": 72.6, "vibrational_free_energy_meV_per_atom": {"50 K": 71, "100 K": 64, "200 K": 41, "298 K": 9, "600 K": -124, "1000 K": -354}, "vibrational_entropy_J_per_K_mol_atoms": {"50 K": 8.4, "100 K": 16.4, "200 K": 27.4, "298 K": 34.7, "600 K": 49.2, "1000 K": 60.8}, "isochoric_heat_capacity_J_per_K_mol_atoms": {"50 K": 9.3, "100 K": 13.9, "200 K": 17.5, "298 K": 19.3, "600 K": 22.0, "1000 K": 23.5}, "isochoric_specific_heat_at_298_K_J_per_g_K": 0.215, "mean_on_site_force_constant_N_per_m": {"Tl": 55, "C": 800, "N": 437}, "rms_displacement_along_one_axis_at_298_K_Å": null, "rms_displacement_along_one_axis_at_0_K_Å": null, "rms_displacement_by_axis_at_298_K_Å": null}, "ground_state": {"method": "r²SCAN+rVV10", "program": "dft", "energy_above_hull_meV_per_atom": 83, "magnetic_order": "none"}, "notes_on_the_results": {"notes": ["No mode is imaginary at the wavevectors that were calculated. Between them the interpolation dips to 11i cm⁻¹ in a few modes, which is probably its own error. Calculated directly at q = (1/8, 1/8, 0), where it gave 10i, the lowest mode is 11 cm⁻¹. At its other dips, calculated directly, the lowest mode is 14 cm⁻¹ at q = (1/6, −1/6, 0).", "The zone's boundary is listed only where a wave doubles the cell. The softest mode there has 92% of its kinetic energy on Tl.", "The displacements are unsettled and may be far off, and the sums at 50 to 200 K are less sure than the rest, since they rest on the longest waves, which the interpolation makes too soft.", "The dispersion's lines are in the reciprocal axes of the conventional cell, and run from Γ up to the wave that doubles the primitive cell. A point with * is interpolated, which is least sure for the lowest branches, and can make a real mode imaginary. At ζ = 0 the longitudinal modes have their shift for that direction. Here the interpolation may well make the lowest modes too soft."]}, "run_times": {"this_property": ["r²SCAN+rVV10 single point, 269 runs: from 6 s (15 atoms, 96 k-points) to 4.0 min (120 atoms, 12 k-points) on 16 vCPUs, summing to 3.0 h.", "r²SCAN DFPT permittivity and Born charges with their ground state (15 atoms, 60 k-points, further k-points of its own for the field's response): 38 s on 16 vCPUs (AMD EPYC).", "phonopy, phonon spectrum and thermal properties from given force constants (15 atoms): 6 s on 4 vCPUs (AMD EPYC).", "phonopy, phonon density of states from given force constants (15 atoms): 3 s on 4 vCPUs (AMD EPYC).", "phonopy, phonon dispersion from given force constants (15 atoms): 1 s on 4 vCPUs (AMD EPYC).", "Together these used 48 vCPU-hours."]}}